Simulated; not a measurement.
{"formula": "BiTeI", "space_group": "P3m1", "property": "the gap in a hybrid whose share of exact exchange follows the crystal's screening", "method": {"name": "a dielectric-dependent hybrid, starting from the crystal as relaxed in r²SCAN+rVV10", "program": "dft", "run_in": "DD-r²SCANH", "by_quantity": ["band gap: DD-r²SCANH; without spin–orbit coupling, which may invert its bands"], "in_general": "DD-r²SCANH is r²SCAN with a share 1/ε∞ of exact exchange at every range. Elements beyond Ni bring spin–orbit coupling, except beside some lanthanides. Zero-point motion, narrowing wide gaps by up to 1 eV, is omitted. Allowing for both, over 39 solids (Riemelmoser et al., 2026, Nat. Commun. 17, 8323) its mean error was 0.1 eV for gaps under 4.5 eV and 0.4 above. HSE06 rivals it only below 2 eV. The DFT code gives the permittivity and the levels, and our own scripts find the band edges among them.", "caveats": ["This hybrid has no fitted number, but its authors chose r²SCAN as its base by agreement with measured band gaps, and this crystal may have been among those compared.", "It is sometimes given in P3, a subgroup of this structure's P3m1."]}, "caution": "Some of these results are doubtful; see the notes after them.", "structure": {"cell": {"a": 4.357, "c": 7.012}, "sites": [["Bi", "1a", 0, 0, 0], ["Te", "1b", "1/3", "2/3", 0.2426], ["I", "1c", "2/3", "1/3", 0.7005]], "relaxed_in": "r²SCAN+rVV10", "starting_structure": "a calculated one from the Materials Project"}, "values": {"band_gap_by_DD-r²SCANH_in_eV": null, "excess_of_the_least_direct_gap_over_the_band_gap_by_DD-r²SCANH_in_eV": null, "electronic_permittivity_by_r²SCAN": 10.47}, "notes_on_the_results": {"notes": ["The DFT code calculated the crystal as relaxed in r²SCAN+rVV10, with no atom moved, in the dielectric-dependent hybrid DD-r²SCANH, which here is r²SCAN with 9.6% exact exchange at every range.", "That share is the inverse of the electronic permittivity, which by perturbation theory in r²SCAN is 10.5, the mean of the principal values 7.3, 12.0 and 12.0. One share is a rough description of screening that differs so much by direction.", "Band gap in DD-r²SCANH, without spin–orbit coupling: 1.84 eV, indirect, from a point near k = (0.04, 0.02, 0.49) to A. At their nearest, the two edges' k-points lie 0.09 Å⁻¹ apart. The least direct gap is 1.87 eV, at A. Here k is in the reciprocal axes of the conventional cell.", "The gap with the coupling isn't given. With the coupling, r²SCAN's gap is 0.36 eV, but it may be one between inverted bands, which this hybrid would misjudge. In an ordinary gap the coupling makes about the same change in r²SCAN and in the hybrid, and that couldn't be shown here.", "The hybrid's own run with the coupling gave 0.56 eV, which is false if the bands are inverted."], "on_the_method": {"caveats": ["The gap with the coupling isn't given. With the coupling, r²SCAN's gap is 0.36 eV, but it may be one between inverted bands, which this hybrid would misjudge."]}}, "run_times": {"this_calculation": ["r²SCAN DFPT permittivity and Born charges with their ground state (3 atoms, 144 k-points, 144-point k-mesh for the field's response in a reduced basis): 2.9 min on 4 vCPUs (Intel Xeon).", "r²SCAN-based global hybrid single point with band energies (3 atoms, 144 k-points, bands at 1 k-point): 42 s on 16 vCPUs (Intel Xeon).", "r²SCAN+SOC single point with band energies (3 atoms, 75 k-points, with a search for the band edges over many further k-points): 1.7 min on 4 vCPUs (Intel Xeon).", "r²SCAN-based global hybrid+SOC single point with band energies (3 atoms, 144 k-points, bands at 3 k-points): 5.2 min on 16 vCPUs (Intel Xeon).", "Together these used 1.9 vCPU-hours."]}}